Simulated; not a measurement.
{"formula": "Y4SnC2Bi", "space_group": "P-6m2", "property": "orbital make-up of the electronic states", "method": {"name": "r²SCAN, with Löwdin's projections of the states", "program": "our DFT code", "known_error": "In our tests on 61 crystals, our DFT code and VASP agreed within 0.05 eV on a centre and 1 point on a share nine times in ten, but another choice of orbitals often changes a share by 10 to 60% of itself, and typically moves a centre by 0.1 eV, or by 0.3 for an early metal's d and 0.7 for a metal's p."}, "notes": ["Our DFT code projects the states on free atoms' orbitals, made orthogonal by Löwdin's method, and our own script averages over energy, so counts and shares are approximate.", "A shell's centre is the mean energy of the middle 80% of its filled states, over all its element's atoms, and its marks are the means around their 10% and 90% points. Its count includes its share of the bonds, so a formally empty shell has one too.", "Energies are from the Fermi level, and states are counted down to −17 eV. A shell may have gaps between its marks, so its centre is a mean and needn't be a level. Weight in a distant band can pull a mark far out, and the centre too.", "Densities of states are of both spins, and are converged to about 5%, except beside narrow peaks and in dips. Those at the Fermi level are averaged over about 0.1 eV, so beside a steep edge they take in its tail.", "The rest of the states lies in shells that aren't named, such as most elements' outer s, or in no orbital, as between the atoms. Most metals' empty p shells aren't projected on, so their neighbours' counts and shares take in part of that weight.", "The d shell of Y is wide enough to take in part of the neighbours' states, so its weight in the filled states and at the Fermi level can be too high.", "These states are calculated without spin–orbit coupling, which would split Bi 6p and Sn 5p."], "structure": {"cell": {"a": 3.668, "c": 15.548}, "sites": [["Y", "2g", 0, 0, 0.335], ["Y", "2h", "1/3", "2/3", 0.1641], ["Sn", "1a", 0, 0, 0], ["C", "2i", "2/3", "1/3", 0.2517], ["Bi", "1d", "1/3", "2/3", 0.5]], "relaxed_in": "r²SCAN", "starting_structure": "a calculated one from the Open Quantum Materials Database"}, "values": {"filled_shells": {"Y 4d": {"electrons_per_atom": 1.9, "centre_eV": null, "lower_mark_eV": null, "upper_mark_eV": -0.8}, "Sn 5s": {"electrons_per_atom": 1.5, "centre_eV": -6.95, "lower_mark_eV": -8.4, "upper_mark_eV": -4.1}, "Sn 5p": {"electrons_per_atom": 2.8, "centre_eV": -1.81, "lower_mark_eV": -4.4, "upper_mark_eV": -0.7}, "C 2p": {"electrons_per_atom": 3.4, "centre_eV": -1.77, "lower_mark_eV": -2.9, "upper_mark_eV": -1.2}, "Bi 6s": {"electrons_per_atom": 1.7, "centre_eV": -11.08, "lower_mark_eV": -12.1, "upper_mark_eV": -8.5}, "Bi 6p": {"electrons_per_atom": 3.5, "centre_eV": -2.66, "lower_mark_eV": -4.2, "upper_mark_eV": -0.9}}, "states_at_the_fermi_level_per_eV_per_atom": 0.38, "mean_states_per_eV_per_atom_in_ranges_from_the_fermi_level": {"−1.5 to 0 eV": 0.64, "−0.3 to 0 eV": 0.25, "0 to 0.3 eV": 0.36, "0 to 1.5 eV": 0.42}, "shares_at_the_fermi_level_percent": {"Y 4d": 71, "Sn 5p": 12, "Bi 6p": 11, "C 2p": 1, "Sn 5s": 1, "the rest": 3}, "states_at_the_fermi_level_per_eV_per_atom_of_its_element": {"Y 4d": 0.54, "Sn 5s": 0.023, "Sn 5p": 0.38, "C 2p": 0.019, "Bi 6s": 0.011, "Bi 6p": 0.34}}, "ground_state": {"method": "r²SCAN", "program": "our DFT code", "energy_above_hull_meV_per_atom": 95, "magnetic_order": "none"}, "notes_on_the_results": {"notes": ["Part of Y 4d lies far down, among the s bands, which pull its lower mark down to −8.3 eV, and can pull its centre too, which comes out at −2.49 eV, so neither is given as a value.", "Within 1.5 eV of the Fermi level the density of states, per eV and atom and averaged over about 0.1 eV, is highest (2.29) at −1.45 eV. It stays above half of that from −1.73 to −1.27 eV, which reaches beyond those 1.5 eV. Within 1.5 eV of the Fermi level it is lowest (0.17) at −0.55 eV."]}, "run_times": {"this_property": ["Our DFT code, r²SCAN single point with density of states (8 atoms, 363 k-points, 2,205-point k-mesh for the density of states): 12 s on 16 vCPUs (AMD EPYC)."]}}